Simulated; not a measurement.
{"formula": "PaSeBr2", "space_group": "P2_1/m", "property": "refractive index and optical absorption", "method": {"name": "r²SCAN+rVV10 by independent particles, moved to HSE06's gap, without excitons, local fields, phonons or spin–orbit coupling", "program": "dft", "known_error": "We have no test on magnets, and in our tests on 54 other crystals with direct gaps over 1.2 eV, it missed the refractive index measured below the gap by 3% on average."}, "notes": ["Spin–orbit coupling, which is left out, splits a partly filled f shell, and may change the gap and this spectrum markedly.", "The onsets share the error of HSE06's gap. We have no test on such magnets, and in our tests on four magnetic dioxides of actinides HSE06 missed the measured gap by 0.3 eV on average.", "The remaining notes are on the crystal's structure and ground state.", "Few compounds of Pa have been made, so a missing competing phase is likelier than usual.", "A partly filled 5f shell has several states in r²SCAN, and a calculation can end in one that is up to 0.1 eV per atom above the lowest, with another gap and another ranking of the magnetic orders.", "r²SCAN puts the filled 5f levels of protactinium too high and the empty ones too low, so the real gap may be much wider than r²SCAN's, as it was by 1.5 to 2 eV in our tests of three dioxides.", "With spin–orbit coupling a gap in r²SCAN+rVV10 is usually too narrow, so it needn't be nearer the real one than the gap without.", "r²SCAN+rVV10 can choose the wrong magnetic order, or give one to a crystal that really has none."], "caution": "Some of these results are doubtful; see the notes after them.", "structure": {"cell": {"a": 6.609, "b": 4.272, "c": 9.726, "beta": 90.54}, "sites": [["Pa", "2e", 0.1012, 0.25, 0.1796], ["Se", "2e", 0.7606, 0.25, 0.9902], ["Br", "2e", 0.0842, 0.25, 0.6633], ["Br", "2e", 0.4361, 0.25, 0.338]], "relaxed_in": "r²SCAN+rVV10", "starting_structure": "a calculated one from the Alexandria database"}, "values": {"refractive_index_at_long_wavelengths": 2.06, "electronic_permittivity": 4.24, "refractive_index_at_589_nm": 2.14, "refractive_index_at_589_nm_by_polarisation": {"at 37° from a": 2.02, "along b": 2.18, "at 38° from c": 2.21}, "birefringence_at_long_wavelengths": 0.156, "birefringence_at_589_nm": 0.184, "abbe_number": null, "onset_of_direct_absorption_at_1_per_μm_eV": 2.56, "onset_above_band_gap_eV": 0.06, "onset_of_direct_absorption_at_10_per_μm_eV": 4.61, "direct_absorption_at_589_nm_per_μm": 0, "efficiency_of_an_ideal_solar_cell_0.5_μm_thick_by_direct_absorption_percent": 9.2}, "ground_state": {"method": "r²SCAN+rVV10", "program": "dft", "energy_above_hull_meV_per_atom": 75, "magnetic_order": "antiferromagnetic"}, "notes_on_the_results": {"notes": ["Every transition is moved up by 1.72 eV, which makes the least direct gap 2.51 eV, as in HSE06. That is also its band gap, to within 0.02 eV.", "The transition across r²SCAN+rVV10's least direct gap is forbidden or nearly so: its Kane energy 2|p|²/m is under 0.01 eV. No transition at that point up to 3.0 eV higher has a mean Kane energy of 1 eV.", "Some polarisation reaches 1 per μm at 2.54 eV, and at 2.68 eV all of them do, a spread of 0.15 eV. The first polarisation lies at 41° from b and the last at 27° from a, 85° apart.", "Up to 10 eV, the mean ε₂, smoothed by 0.1 eV, has peaks of 0.38 at 2.7 eV, 4.3 at 5.9 eV, 5.3 at 7.7 eV and 5.9 at 9.5 eV.", "The mean index rises by 0.1235 from 656 to 486 nm, for an Abbe number of 9.2, which doesn't count, since the crystal absorbs at or near those wavelengths.", "Sunlight (AM1.5G) offers 6.2 mA/cm² above the band gap of 2.50 eV, of which a film 500 nm thick on a mirror, with no reflection at its front, absorbs 4.6. With only the radiative loss of a perfect absorber with that gap, a film's efficiency would be 9.2%. That is as uncertain as the absorption near the edge.", "The shift exceeds the gap that it corrects, so the strength of the absorption near the edge is uncertain. Where that absorption is strong, the index is uncertain too, even at long wavelengths. In a magnet one shift for all transitions is crude, and those within an ion's own shell, which colour many such crystals, are missing. Local fields would lower the index and the absorption most for light polarised perpendicular to its chains. With Pa, spin–orbit coupling could lower the edge by anything from almost nothing to about 1.2 eV, and no value from this spectrum is corrected for that. If p, d or f levels of Pa form a band edge, spin–orbit coupling mixes them, which can brighten a weak or forbidden transition, though not one that parity forbids, and can shrink the spread between polarisations. r²SCAN+rVV10 misplaces the f levels of Pa, so the transitions from or to them are unreliable.", "The remaining notes are on the crystal's structure and ground state.", "The crystal's relaxation moved far from the starting structure.", "The ground state's moments on protactinium are the spins alone, without the orbital moments that spin–orbit coupling brings. The real moments on protactinium, and their order, may be quite different, or they may vanish."]}, "run_times": {"this_property": ["HSE06 single point with band energies, 2 runs (16 atoms, 18 k-points, bands at 7 k-points, spin-polarised): 8.9 to 11 min each on 32 vCPUs (Intel Xeon).", "PBEsol+U single point, 2 runs (16 atoms, 6 k-points, spin-polarised): 22 s to 2.5 min each on 4 vCPUs (Intel Xeon).", "PBEsol+U search for the lowest filling of the orbitals (16 atoms, 6 k-points, spin-polarised, light settings): 3.7 min on 4 vCPUs (Intel Xeon).", "r²SCAN+rVV10 single point with independent-particle optics, 2 runs (16 atoms, 72 k-points, spin-polarised): 2.2 min (1 k-point for the optics, 75 empty bands) and 75 min (142 empty bands, k·p interpolation between the k-points) on 16 vCPUs (Intel Xeon).", "Together these used 31 vCPU-hours."]}}